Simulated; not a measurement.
{"formula": "Ca3GeS4", "space_group": "Pmm2", "property": "spin–orbit splittings at the band edges", "method": {"name": "r²SCAN with spin–orbit coupling", "program": "dft", "known_error": "In our tests on 11 semiconductors with no atom heavier than tellurium, r²SCAN's split-off energies were typically 5% under the measured ones (in Carrier and Wei, arXiv:cond-mat/0403409), while its gaps are usually too narrow, and its spin splittings have had only one test against measurement (Sakano et al., arXiv:1205.3005)."}, "notes": ["The bands, and so the gap, were made self-consistent with spin–orbit coupling, with no atom moved.", "Coordinates of k are in the reciprocal axes of the conventional cell.", "The remaining notes are on the crystal's structure and ground state.", "The gap in r²SCAN is typically 20 to 30% too narrow, by our tests."], "values": {"r²SCAN_gap_without_the_coupling_eV": 1.35, "r²SCAN_gap_with_the_coupling_eV": 1.32, "valence_top_at": "near k = (0.02, 0.5, 0.5)", "conduction_bottom_at": "near k = (0.03, 0, 0.5)", "valence_spin_splitting_meV": 9, "valence_spin_splitting_coefficient_α_eV_Å": 0.14, "conduction_spin_splitting_meV": 51, "conduction_spin_splitting_coefficient_α_eV_Å": 0.57}, "structure": {"cell": {"a": 3.962, "b": 11.329, "c": 4.04}, "sites": [["Ca", "1a", 0, 0, 0], ["Ca", "2h", 0.5, 0.2525, 0.4954], ["Ge", "1b", 0, 0.5, 0.0275], ["S", "1c", 0.5, 0, 0.4998], ["S", "1d", 0.5, 0.5, 0.415], ["S", "2g", 0, 0.2529, 0.9978]], "relaxed_in": "r²SCAN", "starting_structure": "a calculated one from the Open Quantum Materials Database"}, "ground_state": {"method": "r²SCAN", "program": "dft", "energy_above_hull_meV_per_atom": 61, "magnetic_order": "none"}, "notes_on_the_results": {"notes": ["Without the coupling, neither edge is a threefold level that lies clear of the other bands, so no split-off energy is given.", "Spins at the valence edge: the band's two branches lie 8.8 meV apart. The edge lies 0.033 Å⁻¹ from the zone-boundary point k = (0, 0.5, 0.5), where time reversal makes them meet, and 2.2 meV higher than the band there. Near that point they part by 2αk, with a linear coefficient α of 0.14 eV Å along [1 0 0] and next to nothing across it. The spins keep mostly to one axis, along [0 1 0]. Their component along it makes up 100% of their squared length, with each direction of k weighted by its splitting squared. Rashba's pattern makes up 50% of the spins' squared length, with the same weights.", "Spins at the conduction edge: the band's two branches lie 51 meV apart. The edge lies 0.050 Å⁻¹ from the zone-boundary point k = (0, 0, 0.5), where time reversal makes them meet, and 25 meV lower than the band there. Near that point they part by 2αk, with a linear coefficient α of 0.57 eV Å along [1 0 0] and next to nothing across it. The spins keep mostly to one axis, along [0 1 0]. Their component along it makes up 100% of their squared length, with each direction of k weighted by its splitting squared. Rashba's pattern makes up 50% of the spins' squared length, with the same weights."]}, "run_times": {"this_property": ["r²SCAN+SOC single point with band energies (8 atoms, 50 k-points, with a search for the band edges over many further k-points): 32 s on 16 vCPUs (AMD EPYC)."]}}